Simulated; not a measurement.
{"formula": "MgZn3O4", "space_group": "Pmn2_1", "property": "point defect", "of": {"defect": "Li on Mg's site"}, "method": {"name": "DD-RSH-CAM supercell at one k-point, with the atoms held where r²SCAN left them after a search in PBEsol, and corrected for its size", "program": "VASP 6.6.1, with our DFT code for the band gap and the permittivities, and pydefect 0.10.1 for the correction", "known_error": "Four deep acceptors' levels were 0.4 to 1.2 eV deeper than measured."}, "notes": ["Charges from +1 to −1 were calculated, in a supercell of 64 atoms whose images lie 10.0 Å apart. There, at one mean-value k-point, away from Γ, VASP relaxed eight defect structures with PBEsol, and then, with r²SCAN, the best at each charge that the defect held. A relaxation stops, often at its first step in the second functional, once it is predicted to gain under 4 meV more in the first or 8 meV in the second, and that gain is counted. One that runs out of steps may have up to 50 meV left. The size correction (after Kumagai and Oba) uses a static permittivity of 7.6 to 8.5 by axis.", "VASP then ran DD-RSH-CAM on four of the defect's structures and on the perfect cell, with the atoms held. Those are the states that were stable in r²SCAN or might become so, and the hybrid hasn't tested any other charge. The valence-band top is the perfect cell's highest level, moved by r²SCAN's step from its k-point to the true top, and the gap of 4.9 eV is DD-RSH-CAM's by our DFT code. DD-RSH-CAM's share of exact exchange falls from 100% at short range to 26% at long range, which is the inverse of the crystal's electronic permittivity, and is half way between at 0.3 Å.", "This Li has no valence electron left to give once the defect's charge is −1, so at +1 the further holes are on the host's atoms, some of which may have formed a new bond. Only the nearest neighbours are listed, so longer bonds may be left out.", "In our tests on nine oxides of Zn, Cd or main-group metals, DD-RSH-CAM's gap was always wider than the measured one, by 0.7 eV on average. So this gap may be too wide, and levels may lie nearer one edge or both than is given.", "The remaining notes are on the crystal's structure and ground state.", "The gap of an oxide of Zn, Cd, In or tetravalent Sn in r²SCAN is often half the real one."], "caution": "Some of these results are doubtful; see the notes after them.", "values": {"host_band_gap_eV": 4.89, "stable_charges": [1, 0, -1], "further_charges_may_be_stable": true, "transition_levels": [{"charges": "+1/0", "above_valence_band_eV": 1.25, "below_conduction_band_eV": 3.64}, {"charges": "0/-1", "above_valence_band_eV": 1.83, "below_conduction_band_eV": 3.06}]}, "structure": {"cell": {"a": 6.486, "b": 5.617, "c": 5.187}, "sites": [["Mg", "2a", 0, 0.1659, 0], ["Zn", "2a", 0, 0.8307, 0.4997], ["Zn", "4b", 0.2499, 0.3342, 0.5], ["O", "2a", 0, 0.1657, 0.6195], ["O", "2a", 0, 0.8339, 0.1175], ["O", "4b", 0.2487, 0.3326, 0.1178]], "relaxed_in": "r²SCAN", "starting_structure": "a calculated one from the Alexandria database"}, "ground_state": {"method": "r²SCAN", "program": "our DFT code", "energy_above_hull_meV_per_atom": 24, "magnetic_order": "none"}, "notes_on_the_results": {"notes": ["As the Fermi level rises through the gap, the defect's charge goes from +1 to 0, then −1. (+1/0) lies 1.25 eV above the valence-band top and 3.64 eV below the conduction-band bottom. (0/−1) lies 1.83 eV above the valence-band top and 3.06 eV below the conduction-band bottom.", "Counting from the valence-band top, the study from r²SCAN's energies, in HSE06's gap of 3.2 eV, has (0/−1) at 0.83 eV. That puts (0/−1) 2.37 eV below HSE06's conduction-band bottom. That study's energy at a charge of 0 isn't plain r²SCAN's, whose self-interaction tends to spread a carrier. The trapped hole's energy is taken from its orbital, as calculated in the same structure without that carrier.", "At a charge of −1, it has 4 O at 1.97 Å, where Mg had 4 O at 1.97 Å. At a charge of 0, with one unpaired electron and 82% of the atoms' spin on one O, it has 3 O at 1.89 Å, where Mg had 4 O at 1.97 Å (of which 1 O is now 2.39 Å away). At a charge of +1, it has 4 O at 1.85 to 1.92 Å, where Mg had 4 O at 1.97 Å, and lies 0.3 Å off the site, and 2 O atoms have moved 0.9 Å off their sites.", "At a charge of +1, DD-RSH-CAM leaves a force of 1.3 eV/Å, net of any in the perfect cell, on an atom, so that state might gain up to some tenths of an eV by relaxing. With self-interaction taken out, the study in r²SCAN traps a hole 0.83 eV from the valence-band top, at a charge of 0. Methods can differ by half an eV or more on such a carrier, even on one structure.", "No starting structure put a second hole into the first one's distortion, so a state with two may lie lower than any here, which would deepen its level or add one."]}, "run_times": {"this_property": ["Our DFT code, r²SCAN DFPT permittivity and Born charges with their ground state (16 atoms, 96 k-points, further k-points of its own for the field's response): 46 s on 16 vCPUs (AMD EPYC).", "Our DFT code, RPA@r²SCAN dielectric matrix at one q-point with its ground state (16 atoms, 2 k-points, 788 empty bands, 150 eV screening cutoff): 11 s on 16 vCPUs (AMD EPYC).", "Our DFT code, DD-RSH-CAM single point (16 atoms, 54 k-points): 63 s on 16 vCPUs (AMD EPYC).", "Our DFT code, DD-RSH-CAM's screened stand-in single point with band energies (16 atoms, 54 k-points, bands at 1 k-point): 64 s on 16 vCPUs (AMD EPYC).", "Our DFT code, r²SCAN single point (16 atoms, 48 k-points): 11 s on 4 vCPUs (AMD EPYC).", "Our DFT code, HSE06 single point with band energies (16 atoms, 54 k-points, bands at 1 k-point): 48 s on 16 vCPUs (AMD EPYC).", "Our DFT code, r²SCAN single point with band energies (16 atoms, 108 k-points, bands at 4 k-points): 14 s on 4 vCPUs (AMD EPYC).", "Our DFT code, r²SCAN DFPT Γ-point phonons, permittivity and Born charges with their ground state (16 atoms, 96 k-points, further k-points of its own for the field's response): 77 s on 16 vCPUs (AMD EPYC).", "pydefect, finite-size charge corrections, 15 runs: 2 to 3 s each on 4 vCPUs (AMD EPYC), summing to 32 s.", "Its runs, timed or not, include those on the perfect crystal, and the semilocal search for the defect's structures."]}}